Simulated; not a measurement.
{"formula": "ThC2", "space_group": "C2/c", "property": "relaxed structure and ground state", "method": {"name": "revPBE", "program": "dft", "in_general": "The crystal is relaxed with density functional theory in a plane-wave PAW code, using revPBE, a GGA functional, with spin. DFT starts from a learned potential's guess (PET-MAD or PET-OMat) where that lies near the starting structure, and from the starting structure too where the guess goes far. A few collinear magnetic orders are tried wherever a moment survives, and the relaxation keeps the starting symmetry unless such an order lowers it. All this is at 0 K, for perfectly ordered crystals, without zero-point energy, spin–orbit coupling, a Hubbard U or long-range dispersion forces."}, "notes": ["Thorium has no stable isotope, so this crystal is radioactive."], "values": {"volume_Å3_per_atom": 15.83, "density_g_per_cm3": 8.95, "formation_energy_eV_per_atom": -0.246, "band_gap_eV": 0.0, "magnetic_order": "none"}, "structure": {"cell": {"a": 6.752, "b": 4.272, "c": 6.771, "beta": 103.4}, "sites": [["Th", "4e", 0, 0.2109, 0.25], ["C", "8f", 0.1988, 0.3676, 0.9469]], "relaxed_in": "revPBE", "starting_structure": "a calculated one from the Materials Project", "before_relaxation": {"space_group": "C2/c", "cell": {"a": 6.728, "b": 4.269, "c": 6.728, "beta": 103.74}, "sites": [["Th", "4e", 0, 0.2111, 0.25], ["C", "8f", 0.1994, 0.3677, 0.9469]]}}, "notes_on_the_results": {"notes": ["Relaxed ThC₂: space group C2/c, 6 atoms in the primitive cell, 15.83 Å³ per atom, 8.95 g/cm³", "Neighbours: Th has 10 C at 2.45 to 2.98 Å and 6 Th (2 at 3.84 and 4 at 4.00 Å). C has 1 C at 1.33 Å and 5 Th at 2.45 to 2.98 Å.", "Formation energy: −0.246 eV per atom, from fcc Th (space group Fm-3m) and graphite (space group P6_3/mmc).", "Magnetism: no moments. No lower state came from starting with parallel spins.", "Band gap (revPBE): none, so it is a metal. The density of states at the Fermi level, averaged over about 0.1 eV, is 0.38 per eV per atom."]}, "run_times": {"this_calculation": ["revPBE single point, 5 runs (6 atoms): from 4 s (384 k-points, light settings) to 9 s (384 k-points, spin-polarised, light settings) on 4 vCPUs (AMD EPYC), summing to 34 s.", "revPBE relaxation, 2 runs (6 atoms, 6 steps): 8 s (486 k-points) and 16 s (1,014 k-points) on 16 vCPUs.", "revPBE single point with band energies (6 atoms, 500 k-points, bands at 649 k-points): 8 s on 16 vCPUs (AMD EPYC).", "Together these used 11 vCPU-minutes."]}}